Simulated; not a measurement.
{"formula": "Ba3Zn4Sn4", "space_group": "Immm", "property": "relaxed structure and formation energy", "method": {"name": "r²SCAN", "program": "dft", "known_error": "On alloys and other crystals with few anions or none in our tests, it missed measured formation enthalpies by 0.05 eV per atom and volumes by 1.5% on average. Its competing phases and elements may have used one too. Put on one zero, their energies agreed within 0.13 meV per atom in nine of ten, but about one magnetic run in fifty ended in another state."}, "notes": ["A learned potential took the relaxation's first steps, and DFT finished it. No distortion of lower symmetry was looked for, except any that an order of spins or orbitals brings, so the crystal may be unstable against one.", "The values with spin–orbit coupling rest on a further run, with no atom moved. All the others leave it out.", "The hull is built from a list of measured and predicted phases of these elements, in the same method. Most of those were relaxed by a learned potential and then loosely by DFT, which in a few left the potential's cell as it was.", "The states at the Fermi level are averaged over about 0.1 eV.", "A label such as Ba1 counts that element's sites, in the structure's order.", "The formation energy is relative to bcc Ba, hcp Zn and grey Sn.", "Our list of phases has no other structure of this formula, so none was compared.", "r²SCAN puts grey tin, the reference for Sn, about 0.1 eV per atom too far below white tin, the metal (against the real difference in Mehl et al., arXiv:2010.07168). So a metal's formation energy can be about 0.1 eV too high for each Sn atom, as our fit to measured intermetallics also finds, with a wide scatter. That changes its energy above the hull only where elemental Sn is a competing phase."], "values": {"formation_energy_eV_per_atom": -0.551, "energy_above_hull_meV_per_atom": 12, "cohesive_energy_eV_per_atom": 2.83, "band_gap_eV": 0.0, "states_at_fermi_level_per_eV_per_atom": 0.25, "unenhanced_sommerfeld_coefficient_mJ_per_K2_per_mol_of_atoms": 0.58, "density_g_per_cm3": 6.01, "volume_Å3_per_atom": 28.85, "magnetic_order": "none", "formation_energy_with_spin_orbit_eV_per_atom": -0.553, "band_gap_with_spin_orbit_eV": 0.0, "states_at_fermi_level_with_spin_orbit_per_eV_per_atom": 0.24, "dimensions_of_bonding": 3, "is_polar": false, "nearest_neighbours_Å": {"Zn–Sn": 2.65, "Ba–Zn": 3.51}, "neighbours": {"Ba1": "4 Zn at 3.64 Å and 8 Sn at 3.72 Å", "Ba2": "8 Zn (2 at 3.51, 2 at 3.56 and 4 at 3.75 Å) and 6 Sn (4 at 3.61 and 2 at 3.70 Å) [1 more Sn at 4.01 Å]", "Zn1": "4 Sn (2 at 2.75 and 2 at 2.86 Å), 4 Zn at 3.42 Å and 4 Ba (2 at 3.51 and 2 at 3.56 Å)", "Zn2": "3 Sn (2 at 2.65 and 1 at 2.69 Å) and 6 Ba (2 at 3.64 and 4 at 3.75 Å)", "Sn1": "2 Zn at 2.65 Å, 1 Sn at 2.92 Å and 6 Ba (2 at 3.70 and 4 at 3.72 Å)", "Sn2": "5 Zn (1 at 2.69, 2 at 2.75 and 2 at 2.86 Å) and 4 Ba at 3.61 Å [1 more Ba at 4.01 Å]"}, "lowest_mixture_of_other_formulas": [{"formula": "Ba3Zn2Sn4", "space_group": "C2/m", "share_of_atoms": 0.709, "formation_energy_eV_per_atom": -0.663, "structure_is_from": "OQMD"}, {"formula": "BaZn13", "space_group": "Fm-3c", "share_of_atoms": 0.17, "formation_energy_eV_per_atom": -0.216, "structure_is_from": "the Materials Project"}, {"formula": "BaZn2Sn2", "space_group": "P4/nmm", "share_of_atoms": 0.121, "formation_energy_eV_per_atom": -0.467, "structure_is_from": "the Materials Project"}], "energy_above_that_mixture_meV_per_atom": 12}, "structure": {"cell": {"a": 4.724, "b": 4.947, "c": 27.159}, "sites": [["Ba", "2a", 0, 0, 0], ["Ba", "4j", 0.5, 0, 0.155], ["Zn", "4i", 0, 0, 0.2505], ["Zn", "4j", 0.5, 0, 0.4017], ["Sn", "4i", 0, 0, 0.4463], ["Sn", "4j", 0.5, 0, 0.3027]], "relaxed_in": "r²SCAN", "before_relaxation": {"source": "a calculated one from the Alexandria database", "space_group": "Immm", "cell": {"a": 4.76, "b": 4.94, "c": 27.532}, "sites": [["Ba", "2a", 0, 0, 0], ["Ba", "4j", 0.5, 0, 0.1535], ["Zn", "4i", 0, 0, 0.2504], ["Zn", "4j", 0.5, 0, 0.4021], ["Sn", "4i", 0, 0, 0.4467], ["Sn", "4j", 0.5, 0, 0.3034]]}}, "notes_on_the_results": {"notes": ["The relaxed crystal is itself among the listed phases, one from Alexandria.", "No lower state came from starting with parallel spins.", "Its electrons could fill whole bands, but these overlap the next by at least 1.06 eV."]}, "run_times": {"relaxation_and_ground_state": ["The learned potential PET-MAD, first guess at the structure, which DFT may not use (11 atoms): 17 s on 4 vCPUs (AMD EPYC).", "r²SCAN single point, 5 runs (11 atoms): from 13 s (100 k-points, light settings) to 30 s (288 k-points) on 4 vCPUs (AMD EPYC), summing to 2.0 min.", "r²SCAN relaxation (11 atoms, 128 k-points, 4 steps): 17 s on 16 vCPUs (AMD EPYC).", "r²SCAN single point with band energies (11 atoms, 144 k-points, bands at 156 k-points): 19 s on 16 vCPUs (AMD EPYC).", "r²SCAN single point with density of states (11 atoms, 72 k-points, 576-point k-mesh for the density of states): 16 s on 16 vCPUs (AMD EPYC).", "r²SCAN+SOC single point with density of states (11 atoms, 72 k-points, 576-point k-mesh for the density of states): 41 s on 16 vCPUs (AMD EPYC).", "Together these used 34 vCPU-minutes."]}}